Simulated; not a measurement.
{"formula": "TaP", "space_group": "P-6m2", "property": "electric field gradients and quadrupole couplings", "method": {"name": "r²SCAN", "program": "dft", "known_error": "In our tests on 74 crystals, 83 quadrupole couplings of various elements lay typically 10% from the measured ones, and within 25% four times in five, though small ones can be far off."}, "notes": ["The gradients are for atoms at rest. Vzz is the tensor's principal value of largest size. A coupling is the size of eQVzz/h, for the isotope's tabulated quadrupole moment Q (Stone, IAEA, INDC(NDS)-0833, 2021).", "Spin–orbit coupling is left out, which can move the gradients at and beside Ta. In our tests it moved some heavy elements' by next to nothing, and Bi's in Bi₂Se₃ by over half."], "caution": "Some of these results are doubtful; see the notes after them.", "structure": {"cell": {"a": 3.315, "c": 3.316}, "sites": [["Ta", "1a", 0, 0, 0], ["P", "1d", "1/3", "2/3", 0.5]], "relaxed_in": "r²SCAN", "starting_structure": "a calculated one from the Alexandria database"}, "values": {"sites": {"Ta": {"Vzz_1e21_V_per_m2": -4.9, "asymmetry": 0.0, "Vzz_axis": "along c", "isotope": "181Ta", "quadrupole_coupling_size_MHz": 376, "highest_NQR_line_MHz": 80.6}, "P": {"Vzz_1e21_V_per_m2": -0.23, "asymmetry": 0.0}}}, "measured": ["Measured on TaP (I41md): field gradient asymmetry 0.423 (for Ta, at 4.2 K, by nuclear quadrupole resonance, on a powder)."], "ground_state": {"method": "r²SCAN", "program": "dft", "energy_above_hull_meV_per_atom": 5, "magnetic_order": "none"}, "notes_on_the_results": {"notes": ["By Löwdin's projections, Ta's d orbitals hold 4.16 electrons, and dxy + dx²−y² − (dxz + dyz)/2 − dz² is +0.06, with z along the axis of Vzz. These counts move charge from anions to cations, so they compare only between sites with like neighbours, and to about 0.03 electron. A positive imbalance makes Vzz more positive, but uneven p orbitals, which aren't counted, often outweigh it.", "At P, a coarser mesh of k-points may change the gradient by up to a quarter, or by 0.04 × 10²¹ V/m² where it is small.", "The remaining notes are on the crystal's structure and ground state.", "The crystal lies 5 meV per atom above another structure of this formula, one from the Materials Project in space group I4_1md."]}, "run_times": {"this_property": ["r²SCAN single point with electric field gradients, 2 runs (2 atoms): 12 s (25×25×25 k-mesh) and 27 s (34×34×34 k-mesh) on 4 vCPUs (AMD EPYC).", "r²SCAN single point (2 atoms, 20×20×20 k-mesh): 8 s on 4 vCPUs (AMD EPYC).", "Together these used 3.1 vCPU-minutes."]}}